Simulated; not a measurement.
{"formula": "KIrAsO6", "space_group": "P312", "property": "refractive index and optical absorption", "method": {"name": "r²SCAN by independent particles, moved to HSE06's gap, without excitons, local fields, phonons or spin–orbit coupling", "program": "dft", "known_error": "We have no test on magnets, and in our tests on 54 other crystals with direct gaps over 1.2 eV, it missed the refractive index measured below the gap by 3% on average."}, "notes": ["Spin–orbit coupling, which is left out, may change the gap and this spectrum.", "The onsets share the error of HSE06's gap. In our one test on a magnet of a 4d or 5d metal HSE06's gap was about 2 eV wider than the measured one, and in 44 magnetic insulators of 3d metals it missed by 0.7 eV on average.", "The remaining notes are on the crystal's structure and ground state.", "The magnetic orders were compared without spin–orbit coupling, which is strong on Ir, and can change which is lowest.", "r²SCAN can choose the wrong magnetic order, or give one to a crystal that really has none."], "caution": "Some of these results are doubtful; see the notes after them.", "structure": {"cell": {"a": 5.017, "c": 6.02}, "sites": [["K", "1a", 0, 0, 0], ["Ir", "1d", "1/3", "2/3", 0.5], ["As", "1f", "2/3", "1/3", 0.5], ["O", "6l", 0.3817, 0.0122, 0.3277]], "relaxed_in": "r²SCAN", "starting_structure": "a calculated one from the Alexandria database"}, "values": {"refractive_index_at_long_wavelengths": 2.31, "electronic_permittivity": 5.33, "refractive_index_at_589_nm": 2.42, "refractive_index_at_589_nm_by_polarisation": {"across c": 2.59, "along c": 2.11}, "birefringence_at_long_wavelengths": 0.581, "birefringence_at_589_nm": 0.722, "abbe_number": null, "onset_of_direct_absorption_at_1_per_μm_eV": 1.6, "onset_above_band_gap_eV": 0.02, "onset_of_direct_absorption_at_10_per_μm_eV": 1.92, "direct_absorption_at_589_nm_per_μm": 11, "efficiency_of_an_ideal_solar_cell_0.5_μm_thick_by_direct_absorption_percent": 29.6}, "ground_state": {"method": "r²SCAN", "program": "dft", "energy_above_hull_meV_per_atom": 54, "magnetic_order": "antiferromagnetic", "kind_of_order_is_decided_in_this_method": false}, "notes_on_the_results": {"notes": ["Every transition is moved up by 1.20 eV, which makes the least direct gap 1.60 eV, as in HSE06. That is also its band gap, to within 0.02 eV.", "The transition across r²SCAN's least direct gap is weak: its Kane energy 2|p|²/m is 0.04 eV, as a mean over polarisations (0.05 across c and 0.00 along c). No transition at that point up to 3.0 eV higher has a mean Kane energy of 1 eV.", "Some polarisation reaches 1 per μm at 1.60 eV, and at 2.42 eV all of them do, a spread of 0.82 eV. By axis, it is first reached at 1.60 eV across c and 2.40 eV along c.", "Up to 9 eV, the mean ε₂, smoothed by 0.1 eV, has peaks of 4.6 at 2.5 eV, 4.2 at 3.5 eV and 4.9 at 7.6 eV.", "Light of 589 nm lies above the direct gap, so the index there is the real part of a complex one, which we haven't tested and which can change fast with the wavelength. The mean index doesn't rise from 656 nm to 486, where it is 3.01 and 2.17, so it has no Abbe number.", "Sunlight (AM1.5G) offers 26.1 mA/cm² above the band gap of 1.58 eV, of which a film 500 nm thick on a mirror, with no reflection at its front, absorbs 25.1. With only the radiative loss of a perfect absorber with that gap, a film's efficiency would be 29.6%. That is as uncertain as the absorption near the edge.", "The shift exceeds the gap that it corrects, so the strength of the absorption near the edge is uncertain. Where that absorption is strong, the index is uncertain too, even at long wavelengths. In a magnet one shift for all transitions is crude, and those within an ion's own shell, which colour many such crystals, are missing. Its magnetic order, with its orbitals, has less symmetry than the given structure, and so adds to any difference between polarisations. Domains, or warmth, would average that part out. If p, d or f levels of Ir form a band edge, spin–orbit coupling mixes them, which can brighten a weak or forbidden transition, though not one that parity forbids, and can shrink the spread between polarisations.", "The order of its spins splits polarisations that the given structure makes alike, so the spread of the onsets is unsure, and the birefringence may owe something to that order.", "HSE06 can hold up moments and open a false gap in a compound of a 4d or 5d metal that is really a metal, as many ruthenates and molybdates are.", "The remaining notes are on the crystal's structure and ground state.", "The magnetic order is undecided, since the states that were compared may fill their orbitals differently.", "Without a U, the gap in r²SCAN of a compound with moments on an open d shell can be several times too narrow."]}, "run_times": {"this_property": ["HSE06 single point with band energies (18 atoms, 24 k-points, bands at 4 k-points, spin-polarised): 81 s on 16 vCPUs (Intel Xeon).", "r²SCAN single point with independent-particle optics (18 atoms, 144 k-points, 36-point k-mesh for the optics, 143 bands, k·p interpolation between the k-points, spin-polarised): 69 s on 16 vCPUs (Intel Xeon).", "r²SCAN single point with independent-particle optics (18 atoms, 144 k-points, 1 k-point for the optics, 32 empty bands, spin-polarised): 44 s on 16 vCPUs (Intel Xeon).", "Together these used 52 vCPU-minutes."]}}